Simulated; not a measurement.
{"formula": "NaCuZrSe2S", "space_group": "C2/m", "property": "refractive index and optical absorption", "method": {"name": "r²SCAN by independent particles, moved to HSE06's gap, without excitons, local fields, phonons or spin–orbit coupling", "program": "dft", "known_error": "In our tests on 54 crystals with direct gaps over 1.2 eV, it missed the refractive index measured below the gap by 3% on average, while Abbe numbers were about a quarter too high, and absorption near the edge was often only half the measured."}, "notes": ["The onsets share the error of HSE06's gap. In our tests on nine compounds of Cu with an early transition metal, HSE06 was usually too wide, by 0.3 eV on average, and in two such oxides of Ag it was within 0.25.", "Coordinates of k are in the reciprocal axes of the conventional cell.", "The remaining notes are on the crystal's structure and ground state.", "r²SCAN puts Cu's and Ag's filled d levels too high, so such a compound's gap is typically 0.6 to 1.1 eV too narrow, and can close."], "caution": "Some of these results are doubtful; see the notes after them.", "values": {"refractive_index_at_long_wavelengths": 2.98, "electronic_permittivity": 8.87, "refractive_index_at_589_nm": 3.47, "refractive_index_at_589_nm_by_polarisation": {"perpendicular to the bc plane": 2.84, "along b": 3.55, "along c": 3.94}, "birefringence_at_long_wavelengths": 0.549, "birefringence_at_589_nm": 1.099, "abbe_number": null, "onset_of_direct_absorption_at_1_per_μm_eV": 0.98, "onset_above_band_gap_eV": 0.02, "onset_of_direct_absorption_at_10_per_μm_eV": 2.25, "direct_absorption_at_589_nm_per_μm": 6.1, "efficiency_of_an_ideal_solar_cell_0.5_μm_thick_by_direct_absorption_percent": 29.5}, "structure": {"cell": {"a": 13.398, "b": 3.787, "c": 10.091, "beta": 93.98}, "sites": [["Na", "4i", 0.2423, 0, 0.2888], ["Cu", "4i", 0.4701, 0, 0.7451], ["Zr", "2a", 0, 0, 0], ["Zr", "2c", 0, 0, 0.5], ["Se", "4i", 0.0842, 0, 0.7564], ["Se", "4i", 0.3643, 0, 0.9258], ["S", "4i", 0.3751, 0, 0.5496]], "relaxed_in": "r²SCAN", "starting_structure": "a calculated one from the Open Quantum Materials Database"}, "ground_state": {"method": "r²SCAN", "program": "dft", "energy_above_hull_meV_per_atom": 7, "magnetic_order": "none"}, "notes_on_the_results": {"notes": ["Every transition is moved up by 0.49 eV, which makes the least direct gap 0.96 eV, as in HSE06. That is also its band gap.", "The transition across r²SCAN's least direct gap, at the zone-boundary point k = (1, 0, 0), is weak: its Kane energy 2|p|²/m is 0.20 eV, as a mean over polarisations. The first transition at that point whose mean Kane energy is 1 eV or more lies 1.35 eV higher.", "Some polarisation reaches 1 per μm at 0.96 eV, and at 1.88 eV all of them do, a spread of 0.92 eV. The first polarisation lies along b and the last at 7° from c, 90° apart.", "Up to 8 eV, the mean ε₂, smoothed by 0.1 eV, has peaks of 1.6 at 1.2 eV, 13 at 3.1 eV and 8.0 at 6.1 eV.", "Light of 589 nm lies above the direct gap, so the index there is the real part of a complex one, which we haven't tested and which can change fast with the wavelength. The mean index rises by 0.5929 from 656 to 486 nm, for an Abbe number of 4.2, which doesn't count, since the crystal absorbs at or near those wavelengths.", "Sunlight (AM1.5G) offers 50.4 mA/cm² above the band gap of 0.96 eV, of which a film 500 nm thick on a mirror, with no reflection at its front, absorbs 47.8. With only the radiative loss of a perfect absorber with that gap, a film's efficiency would be 29.5%. That is as uncertain as the absorption near the edge.", "The shift exceeds the gap that it corrects, so the strength of the absorption near the edge is uncertain."]}, "run_times": {"this_property": ["HSE06 single point with band energies (12 atoms, 81 k-points, bands at 5 k-points): 50 s on 16 vCPUs (Intel Xeon).", "HSE06 single point (12 atoms, 81 k-points): 20 s on 16 vCPUs (AMD EPYC).", "r²SCAN single point with independent-particle optics (12 atoms, 144 k-points, 137 bands, k·p interpolation between the k-points): 2.3 min on 4 vCPUs (Intel Xeon).", "r²SCAN single point with independent-particle optics (12 atoms, 144 k-points, 1 k-point for the optics, 26 empty bands): 41 s on 4 vCPUs (Intel Xeon).", "Together these used 31 vCPU-minutes."]}}